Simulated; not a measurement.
{"formula": "Sc5IrAl4", "space_group": "P4/mmm", "property": "relaxed structure and formation energy", "method": {"name": "r²SCAN", "program": "dft", "known_error": "On alloys and other crystals with few anions or none in our tests, it missed measured formation enthalpies by 0.05 eV per atom and volumes by 1.5% on average. Its competing phases and elements may have used any of our builds. Put on one zero, their energies agreed within 0.13 meV per atom in nine of ten, but about one magnetic run in fifty ended in another state."}, "notes": ["The values with spin–orbit coupling rest on a further run, with no atom moved. All the others leave it out.", "The hull is built from a list of measured and predicted phases of these elements, in the same method. Most of those were relaxed by a learned potential and then loosely by DFT, which in a few left the potential's cell as it was.", "In our tests the cohesive energies of 22 transition metals missed by 0.4 eV per atom on average, and a compound carries its elements' errors in proportion.", "The states at the Fermi level are averaged over about 0.1 eV.", "A label such as Sc1 counts that element's sites, in the structure's order.", "The formation energy is relative to hcp Sc (ferromagnetic in r²SCAN, unlike the real metal; the moments lower that metal by about 40 meV per Sc atom), fcc Ir and fcc Al.", "Our list of phases has no other structure of this formula, so none was compared."], "values": {"formation_energy_eV_per_atom": -0.608, "energy_above_hull_meV_per_atom": 42, "cohesive_energy_eV_per_atom": 4.77, "band_gap_eV": 0.0, "states_at_fermi_level_per_eV_per_atom": 0.39, "unenhanced_sommerfeld_coefficient_mJ_per_K2_per_mol_of_atoms": 0.92, "density_g_per_cm3": 4.68, "volume_Å3_per_atom": 18.61, "magnetic_order": "none", "formation_energy_with_spin_orbit_eV_per_atom": -0.604, "band_gap_with_spin_orbit_eV": 0.0, "states_at_fermi_level_with_spin_orbit_per_eV_per_atom": 0.39, "dimensions_of_bonding": 3, "is_polar": false, "nearest_neighbours_Å": {"Sc–Ir": 2.8, "Sc–Al": 2.91}, "neighbours": {"Sc1": "8 Al at 2.92 Å and 6 Sc (4 at 3.34 and 2 at 3.43 Å)", "Sc2": "8 Al (4 at 2.91 and 4 at 2.92 Å) and 6 Sc (4 at 3.34, 1 at 3.40 and 1 at 3.43 Å)", "Sc3": "4 Ir at 2.80 Å, 4 Al at 2.91 Å and 6 Sc (1 at 3.01, 4 at 3.34 and 1 at 3.40 Å)", "Ir": "8 Sc at 2.80 Å and 2 Al at 3.20 Å", "Al1": "8 Sc at 2.92 Å", "Al2": "8 Sc at 2.91 Å and 1 Ir at 3.20 Å"}, "shortest_distances_of_other_pairs_Å": {"Ir–Ir": 3.34, "Al–Al": 3.34}, "lowest_mixture_of_other_formulas": [{"formula": "Sc2Al", "space_group": "P6_3/mmc", "share_of_atoms": 0.5, "formation_energy_eV_per_atom": -0.376, "structure_is_from": "the Materials Project"}, {"formula": "Sc2IrAl3", "space_group": "P6_3/mmc", "share_of_atoms": 0.35, "formation_energy_eV_per_atom": -0.87, "structure_is_from": "OQMD"}, {"formula": "Sc6Ir5Al7", "space_group": "P6_3/mcm", "share_of_atoms": 0.15, "formation_energy_eV_per_atom": -1.045, "structure_is_from": "OQMD"}], "energy_above_that_mixture_meV_per_atom": 42}, "structure": {"cell": {"a": 3.343, "c": 16.659}, "sites": [["Sc", "1a", 0, 0, 0], ["Sc", "2g", 0, 0, 0.2056], ["Sc", "2g", 0, 0, 0.4097], ["Ir", "1d", 0.5, 0.5, 0.5], ["Al", "2h", 0.5, 0.5, 0.1028], ["Al", "2h", 0.5, 0.5, 0.3078]], "relaxed_in": "r²SCAN", "before_relaxation": {"source": "a calculated one from the Alexandria database", "space_group": "P4/mmm", "cell": {"a": 3.213, "c": 18.327}, "sites": [["Sc", "1a", 0, 0, 0], ["Sc", "2g", 0, 0, 0.2057], ["Sc", "2g", 0, 0, 0.4122], ["Ir", "1d", 0.5, 0.5, 0.5], ["Al", "2h", 0.5, 0.5, 0.1028], ["Al", "2h", 0.5, 0.5, 0.3071]]}}, "notes_on_the_results": {"notes": ["DFT reaches this structure both by itself and after a learned potential has taken the relaxation's first steps. No distortion of lower symmetry was looked for, except any that an order of spins or orbitals brings, so the crystal may be unstable against one.", "The relaxed crystal is itself among the listed phases, one from Alexandria.", "No lower state came from starting with parallel or opposed spins."]}, "run_times": {"relaxation_and_ground_state": ["The learned potential PET-MAD, first guess at the structure, which DFT may not use (10 atoms): 10 s on 4 vCPUs (AMD EPYC).", "r²SCAN single point, 7 runs (10 atoms): from 12 s (256 k-points, light settings) to 21 s (256 k-points, spin-polarised, light settings) on 4 vCPUs (AMD EPYC), summing to 1.9 min.", "r²SCAN single point, 4 runs (20 atoms, 128 k-points, spin-polarised, light settings): 10 to 17 s each on 16 vCPUs (AMD EPYC), summing to 54 s.", "r²SCAN relaxation (10 atoms, 256 k-points, 6 steps): 9 s on 16 vCPUs (AMD EPYC).", "r²SCAN relaxation, 3 runs (10 atoms, 72 k-points): from 10 s (2 steps) to 42 s (spin-polarised, 7 steps) on 4 vCPUs (AMD EPYC), summing to 92 s.", "r²SCAN single point with band energies (10 atoms, 288 k-points, bands at 141 k-points): 10 s on 16 vCPUs (AMD EPYC).", "r²SCAN single point with density of states (10 atoms, 98 k-points, 784-point k-mesh for the density of states): 17 s on 4 vCPUs (AMD EPYC).", "r²SCAN+SOC single point with density of states (10 atoms, 98 k-points, 784-point k-mesh for the density of states): 18 s on 16 vCPUs (AMD EPYC).", "Together these used 40 vCPU-minutes."]}}